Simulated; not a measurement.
{"material": "PdTe on GaN(0001)", "family": "contacts to nitride semiconductors", "design": {"semiconductor": "GaN", "face": "(0001)", "contact": "PdTe"}, "name": "PdTe on GaN(0001)", "semiconductor": "GaN", "semiconductor_face": "(0001)", "contact": "PdTe", "contact_structure": "relaxed from COD 1538227", "contact_space_group": "P6_3/mmc", "spin": "none, so any magnetic order is left out", "terminating_element": null, "segregated_element": null, "method": "Periodic cells of alternating semiconductor and contact, each with two interfaces and its own orientation of the contact, which takes the strain. The learned potential PET-MAD chose each cell's endings and arrangement. Our DFT code then relaxed all but the semiconductor's middle in r²SCAN (PAW, 480 eV). A barrier joins r²SCAN's Fermi level to the bulk's HSE06 band edges through the electrostatic potential in that middle, with spin–orbit coupling in the valence edge. It is the named face's, and the interface energy is the mean of that face's and the opposite one's. The interface energy is against the bulk semiconductor and the strained contact, whose strain energy is the learned potential's, at the chemical potentials given, which are in the middle of any range that is left free, and against the pure element for any added atoms. That with no reservoir has each cell at the potentials that favour it least, of those that the two crystals allow. A relaxation has settled once its forces are under 0.12 eV/Å and the next step promises under 0.03 eV, or once they are under 0.35 eV/Å and two steps have gained under 0.03 eV.", "check_against_measurements": {"summary": "This method failed its comparison with measurements on such contacts. Against published electron barriers of 13 contacts on GaN and AlN, it was 1.16 eV off (root mean square), though studies of n-type and p-type layers differ by more than that among themselves. Within one study, the difference between two contacts was 1.00 eV off, which is worse than the 0.42 eV of predicting none. AlGaN₂, BN, most compounds and interface energies are unchecked. That comparison came before the search was made to favour stoichiometric faces, and a rerun of most of its cases was still worse than predicting none. The calculated gaps of GaN and AlN are 3.15 and 5.61 eV, against a measured 3.43 (Liu et al., MRS Proceedings) and 6.02 (Physical Review B 82, 075208, 2010). So these values are this method's, and aren't known to be a real contact's.", "properties": {}}, "notes": ["with one cell, the barrier is that of the arrangement found, and another search could give a different one", "on this polar face the barrier is rough, as the potential's slope in the semiconductor's middle is followed in a straight line to the face", "every interface is clean and at 0 K; the search lets the outer 3 to 4 Å of each crystal mix, which for a reactive metal can take up most or all of the contact, as that may be only 11 Å thick", "the search is short and can miss the lowest arrangement, and the barriers have no image lowering or band bending", "the k-mesh is shifted to leave out the zone's centre, so states at a band's very edge aren't sampled; a negative barrier means that the Fermi level lies in the band, and its size is rough", "VASP supplied the band edges' small steps from the k-mesh to the true extrema, and the spin–orbit shift", "in choosing the cells, any more or less N than a stoichiometric face has was priced at whichever end of the semiconductor's range of chemical potentials favours it least", "the search could add or remove outer atoms, so the element that meets the contact needn't be the one that usually ends this face"], "electron_barrier_eV": 0.61, "hole_barrier_eV": 2.54, "hse06_band_gap_eV": 3.15, "interface_energy_J_per_m2": 1.49, "interface_energy_with_no_reservoir_J_per_m2": 1.58, "values_are": "means over the cells", "cells_without_a_result": 0, "barrier_standard_error_eV": 0.27, "barrier_standard_error_is": "from the 0.27 eV by which such a contact's cells usually scatter", "chemical_potentials_against_the_elements_eV": {"Ga": -0.65, "N": -0.65, "Pd": -0.36, "Te": -0.36}, "cells": [{"contact_face": "(0001)", "contact_strains_percent": [0.9, 0.9], "area_angstrom2": 61.6, "formula": "Ga63N63Pd22Te24", "electron_barrier_eV": 0.61, "hole_barrier_eV": 2.54, "interface_energy_J_per_m2": 1.49, "rough_electron_barrier_at_the_opposite_face_eV": 1.91, "k_mesh": [4, 4, 1], "largest_force_eV_per_angstrom": 0.082, "relaxation_settled": true, "thickest_mixed_layer_angstrom": 0.0, "contact_atoms": 46, "contact_atoms_over_3.6_angstrom_from_the_semiconductors": 34, "structure_from_the_learned_potential": {"lattice_angstrom": [[-1.594, 8.284, 0.0], [-6.377, -5.523, 0.0], [-1.696, -4.825, 40.548]], "species": ["Te", "Te", "Te", "Te", "Pd", "Pd", "Pd", "Pd", "Te", "Te", "Te", "Te", "Pd", "N", "N", "N", "N", "N", "N", "N", "Ga", "Ga", "Ga", "Ga", "Ga", "Ga", "Ga", "N", "N", "N", "N", "N", "N", "N", "Ga", "Ga", "Ga", "Ga", "Ga", "Ga", "Ga", "N", "N", "N", "N", "N", "N", "N", "Ga", "Ga", "Ga", "Ga", "Ga", "Ga", "Ga", "N", "N", "N", "N", "N", "N", "N", "Ga", "Ga", "Ga", "Ga", "Ga", "Ga", "Ga", "N", "N", "N", "N", "N", "N", "N", "Ga", "Ga", "Ga", "Ga", "Ga", "Ga", "Ga", "N", "N", "N", "N", "N", "N", "N", "Ga", "Ga", "Ga", "Ga", "Ga", "Ga", "Ga", "N", "N", "N", "N", "N", "N", "N", "Ga", "Ga", "Ga", "Ga", "Ga", "Ga", "Ga", "N", "N", "N", "N", "N", "N", "N", "Ga", "Ga", "Ga", "Ga", "Ga", "Ga", "Ga", "N", "N", "N", "N", "N", "N", "N", "Ga", "Ga", "Ga", "Ga", "Ga", "Ga", "Ga", "Te", "Pd", "Pd", "Te", "Te", "Te", "Pd", "Pd", "Pd", "Te", "Te", "Te", "Te", "Pd", "Pd", "Pd", "Pd", "Te", "Te", "Te", "Te", "Pd", "Pd", "Pd", "Pd", "Te", "Te", "Te", "Te", "Pd", "Pd", "Pd", "Pd"], "cartesian_positions_angstrom": [[-2.475, 4.223, -15.751], [-5.609, 1.288, -15.753], [-1.503, 0.045, -15.751], [-4.786, -2.749, -15.561], [-3.183, 1.846, -14.292], [-7.13, 3.063, -14.237], [-6.542, -0.874, -14.239], [-3.868, 6.12, -14.244], [-1.597, 6.447, -12.923], [-4.866, 3.326, -12.795], [-1.057, 2.546, -12.797], [-3.646, -0.35, -12.796], [-4.78, -2.759, -12.81], [-1.546, 2.755, -10.734], [-3.213, -0.035, -10.734], [-4.797, 2.802, -10.732], [-4.779, -2.761, -10.626], [-6.381, 0.022, -10.608], [-3.161, 5.519, -10.61], [-0.012, -0.019, -10.609], [-3.185, 1.841, -10.141], [-6.425, 1.822, -10.058], [-1.55, -0.955, -10.059], [-1.58, 4.656, -10.06], [-6.316, -3.752, -10.025], [-4.745, 4.688, -10.026], [-4.869, -0.934, -10.024], [-3.186, 1.841, -8.18], [-6.361, 1.85, -8.08], [-1.592, 4.586, -8.081], [-1.607, -0.911, -8.081], [-4.784, 4.596, -8.076], [-6.377, -3.674, -8.075], [-4.773, -0.92, -8.074], [-7.97, 2.759, -7.467], [-3.183, 5.525, -7.467], [-6.378, 0.003, -7.467], [-4.778, 2.76, -7.468], [-1.596, 2.761, -7.468], [-3.186, 0.005, -7.467], [-4.78, -2.76, -7.446], [-4.782, -2.761, -5.495], [-6.376, 0.0, -5.504], [-3.189, 0.009, -5.511], [-4.773, 2.759, -5.512], [0.001, -0.0, -5.504], [-1.6, 2.755, -5.512], [-3.187, 5.522, -5.504], [-6.378, -3.684, -4.872], [-1.593, 4.602, -4.876], [-4.782, -0.917, -4.872], [-6.375, 1.841, -4.876], [-1.593, -0.92, -4.876], [-3.187, 1.841, -4.865], [-4.778, 4.602, -4.872], [-6.377, -3.682, -2.917], [-1.594, 4.602, -2.917], [-4.783, -0.92, -2.917], [-6.377, 1.841, -2.917], [-1.594, -0.92, -2.917], [-3.188, 1.841, -2.917], [-4.783, 4.602, -2.917], [-4.783, -2.761, -2.277], [-6.377, 0.0, -2.277], [-3.188, 0.0, -2.277], [-4.783, 2.761, -2.277], [0.0, 0.0, -2.277], [-1.594, 2.761, -2.277], [-3.188, 5.522, -2.277], [-4.783, -2.761, -0.32], [-6.377, 0.0, -0.32], [-3.188, 0.0, -0.32], [-4.783, 2.761, -0.32], [0.0, 0.0, -0.32], [-1.594, 2.761, -0.32], [-3.188, 5.522, -0.32], [-6.377, -3.682, 0.32], [-1.594, 4.602, 0.32], [-4.783, -0.92, 0.32], [-6.377, 1.841, 0.32], [-1.594, -0.92, 0.32], [-3.188, 1.841, 0.32], [-4.783, 4.602, 0.32], [-6.377, -3.682, 2.277], [-1.594, 4.602, 2.277], [-4.783, -0.92, 2.277], [-6.377, 1.841, 2.277], [-1.594, -0.92, 2.277], [-3.188, 1.841, 2.277], [-4.783, 4.602, 2.277], [-4.783, -2.761, 2.917], [-6.377, 0.0, 2.917], [-3.188, 0.0, 2.917], [-4.783, 2.761, 2.917], [0.0, 0.0, 2.917], [-1.594, 2.761, 2.917], [-3.188, 5.522, 2.917], [-4.787, -2.764, 4.882], [-6.377, -0.001, 4.88], [-3.188, -0.001, 4.877], [-4.784, 2.76, 4.876], [-0.0, 0.001, 4.879], [-1.594, 2.762, 4.878], [-3.191, 5.523, 4.88], [-6.381, -3.683, 5.51], [-1.596, 4.602, 5.501], [-4.781, -0.921, 5.501], [-6.378, 1.842, 5.5], [-1.593, -0.918, 5.502], [-3.188, 1.842, 5.495], [-4.785, 4.6, 5.499], [-3.187, 1.843, 7.456], [-6.378, 1.839, 7.466], [-1.59, -0.914, 7.47], [-4.79, 4.594, 7.468], [-1.6, 4.607, 7.471], [-4.777, -0.924, 7.472], [-6.389, -3.684, 7.488], [-3.202, 5.529, 8.067], [-6.375, -0.0, 8.072], [-4.787, -2.766, 8.075], [-3.182, 0.012, 8.082], [-4.778, 2.747, 8.082], [-1.611, 2.77, 8.093], [-7.965, 2.754, 8.101], [-3.223, 5.539, 10.039], [-6.364, -0.013, 10.042], [-3.184, 0.022, 10.042], [-4.768, 2.74, 10.042], [-1.618, 2.792, 10.072], [-4.786, -2.777, 10.072], [-7.95, 2.751, 10.09], [-4.783, 4.576, 10.635], [-4.764, -0.928, 10.64], [-1.612, 4.642, 10.654], [-6.397, -3.67, 10.667], [-1.606, -0.904, 10.702], [-6.345, 1.823, 10.724], [-3.188, 1.84, 10.803], [-1.71, 5.747, 13.123], [-1.739, -0.524, 13.137], [-5.843, 1.473, 13.164], [-4.359, -0.759, 13.267], [-0.548, 1.866, 13.254], [-4.858, 3.89, 13.276], [-3.164, 1.798, 13.334], [-4.908, -2.893, 14.91], [-2.588, 4.044, 14.967], [-3.309, 1.665, 16.268], [-6.568, -1.185, 16.384], [-4.154, 5.819, 16.397], [-7.261, 3.002, 16.334], [-4.938, -3.046, 17.743], [-1.696, -0.14, 17.59], [-5.686, 1.185, 17.582], [-2.564, 3.872, 17.751], [-4.105, -0.68, 19.036], [-0.927, 2.076, 19.152], [-4.929, 3.442, 19.144], [-1.714, 6.255, 19.042], [-4.899, -2.956, 20.594], [-1.724, -0.233, 20.507], [-5.721, 1.156, 20.506], [-2.503, 3.957, 20.574], [-4.09, 5.768, 21.979], [-7.32, 3.008, 21.992], [-3.316, 1.626, 21.894], [-6.483, -1.1, 21.976], [-4.901, -2.971, 23.428], [-1.76, -0.22, 23.393], [-5.692, 1.22, 23.394], [-2.462, 3.911, 23.41]]}, "structure_relaxed_in_r2scan": {"lattice_angstrom": [[-1.594, 8.284, 0.0], [-6.377, -5.523, 0.0], [-1.749, -4.948, 40.519]], "species": ["Te", "Te", "Te", "Te", "Pd", "Pd", "Pd", "Pd", "Te", "Te", "Te", "Te", "Pd", "N", "N", "N", "N", "N", "N", "N", "Ga", "Ga", "Ga", "Ga", "Ga", "Ga", "Ga", "N", "N", "N", "N", "N", "N", "N", "Ga", "Ga", "Ga", "Ga", "Ga", "Ga", "Ga", "N", "N", "N", "N", "N", "N", "N", "Ga", "Ga", "Ga", "Ga", "Ga", "Ga", "Ga", "N", "N", "N", "N", "N", "N", "N", "Ga", "Ga", "Ga", "Ga", "Ga", "Ga", "Ga", "N", "N", "N", "N", "N", "N", "N", "Ga", "Ga", "Ga", "Ga", "Ga", "Ga", "Ga", "N", "N", "N", "N", "N", "N", "N", "Ga", "Ga", "Ga", "Ga", "Ga", "Ga", "Ga", "N", "N", "N", "N", "N", "N", "N", "Ga", "Ga", "Ga", "Ga", "Ga", "Ga", "Ga", "N", "N", "N", "N", "N", "N", "N", "Ga", "Ga", "Ga", "Ga", "Ga", "Ga", "Ga", "N", "N", "N", "N", "N", "N", "N", "Ga", "Ga", "Ga", "Ga", "Ga", "Ga", "Ga", "Te", "Pd", "Pd", "Te", "Te", "Te", "Pd", "Pd", "Pd", "Te", "Te", "Te", "Te", "Pd", "Pd", "Pd", "Pd", "Te", "Te", "Te", "Te", "Pd", "Pd", "Pd", "Pd", "Te", "Te", "Te", "Te", "Pd", "Pd", "Pd", "Pd"], "cartesian_positions_angstrom": [[-2.528, 4.251, -15.732], [-5.58, 1.281, -15.714], [-1.464, 0.086, -15.682], [-4.801, -2.742, -15.494], [-3.198, 1.825, -14.261], [-7.081, 3.088, -14.213], [-6.536, -0.906, -14.23], [-3.911, 6.135, -14.233], [-1.593, 6.454, -12.963], [-4.816, 3.361, -12.784], [-1.066, 2.519, -12.796], [-3.71, -0.339, -12.798], [-4.789, -2.773, -12.729], [-1.549, 2.745, -10.746], [-3.23, -0.039, -10.757], [-4.797, 2.809, -10.744], [-4.785, -2.765, -10.59], [-6.385, 0.019, -10.622], [-3.17, 5.512, -10.619], [-0.017, -0.023, -10.625], [-3.191, 1.837, -10.146], [-6.426, 1.823, -10.071], [-1.562, -0.96, -10.077], [-1.585, 4.648, -10.071], [-6.328, -3.758, -10.017], [-4.75, 4.682, -10.008], [-4.874, -0.934, -10.012], [-3.19, 1.837, -8.185], [-6.365, 1.848, -8.089], [-1.594, 4.583, -8.088], [-1.611, -0.915, -8.092], [-4.787, 4.593, -8.063], [-6.383, -3.68, -8.069], [-4.777, -0.922, -8.066], [-7.974, 2.753, -7.47], [-3.184, 5.522, -7.47], [-6.382, 0.001, -7.469], [-4.78, 2.752, -7.467], [-1.602, 2.758, -7.469], [-3.186, 0.003, -7.468], [-4.785, -2.764, -7.443], [-4.784, -2.763, -5.492], [-6.38, -0.002, -5.506], [-3.19, 0.007, -5.511], [-4.775, 2.756, -5.51], [0.001, -0.003, -5.506], [-1.602, 2.755, -5.511], [-3.188, 5.523, -5.506], [-6.381, -3.686, -4.876], [-1.596, 4.6, -4.878], [-4.784, -0.918, -4.876], [-6.376, 1.838, -4.878], [-1.594, -0.92, -4.877], [-3.189, 1.839, -4.867], [-4.779, 4.6, -4.876], [-6.377, -3.682, -2.917], [-1.594, 4.602, -2.917], [-4.783, -0.92, -2.917], [-6.377, 1.841, -2.917], [-1.594, -0.92, -2.917], [-3.188, 1.841, -2.917], [-4.783, 4.602, -2.917], [-4.783, -2.761, -2.277], [-6.377, 0.0, -2.277], [-3.188, 0.0, -2.277], [-4.783, 2.761, -2.277], [0.0, 0.0, -2.277], [-1.594, 2.761, -2.277], [-3.188, 5.522, -2.277], [-4.783, -2.761, -0.32], [-6.377, 0.0, -0.32], [-3.188, 0.0, -0.32], [-4.783, 2.761, -0.32], [0.0, 0.0, -0.32], [-1.594, 2.761, -0.32], [-3.188, 5.522, -0.32], [-6.377, -3.682, 0.32], [-1.594, 4.602, 0.32], [-4.783, -0.92, 0.32], [-6.377, 1.841, 0.32], [-1.594, -0.92, 0.32], [-3.188, 1.841, 0.32], [-4.783, 4.602, 0.32], [-6.377, -3.682, 2.277], [-1.594, 4.602, 2.277], [-4.783, -0.92, 2.277], [-6.377, 1.841, 2.277], [-1.594, -0.92, 2.277], [-3.188, 1.841, 2.277], [-4.783, 4.602, 2.277], [-4.783, -2.761, 2.917], [-6.377, 0.0, 2.917], [-3.188, 0.0, 2.917], [-4.783, 2.761, 2.917], [0.0, 0.0, 2.917], [-1.594, 2.761, 2.917], [-3.188, 5.522, 2.917], [-4.787, -2.762, 4.879], [-6.377, -0.0, 4.878], [-3.189, -0.0, 4.876], [-4.784, 2.76, 4.875], [-0.001, 0.003, 4.878], [-1.593, 2.763, 4.877], [-3.191, 5.524, 4.878], [-6.381, -3.682, 5.511], [-1.596, 4.603, 5.503], [-4.782, -0.921, 5.503], [-6.379, 1.841, 5.501], [-1.594, -0.917, 5.503], [-3.187, 1.842, 5.497], [-4.786, 4.601, 5.498], [-3.185, 1.844, 7.452], [-6.379, 1.839, 7.46], [-1.593, -0.912, 7.466], [-4.792, 4.597, 7.459], [-1.6, 4.608, 7.466], [-4.778, -0.922, 7.467], [-6.387, -3.682, 7.483], [-3.203, 5.529, 8.074], [-6.375, -0.0, 8.084], [-4.786, -2.765, 8.087], [-3.185, 0.013, 8.092], [-4.778, 2.749, 8.082], [-1.609, 2.771, 8.103], [-7.966, 2.755, 8.106], [-3.224, 5.536, 10.034], [-6.366, -0.008, 10.046], [-3.188, 0.021, 10.051], [-4.769, 2.741, 10.028], [-1.612, 2.795, 10.075], [-4.784, -2.774, 10.067], [-7.956, 2.752, 10.084], [-4.784, 4.572, 10.656], [-4.771, -0.929, 10.671], [-1.614, 4.646, 10.672], [-6.392, -3.671, 10.682], [-1.608, -0.91, 10.711], [-6.346, 1.834, 10.735], [-3.187, 1.847, 10.795], [-1.713, 5.752, 13.133], [-1.778, -0.543, 13.141], [-5.824, 1.475, 13.15], [-4.384, -0.769, 13.301], [-0.523, 1.784, 13.26], [-4.863, 3.889, 13.256], [-3.128, 1.846, 13.311], [-4.93, -2.883, 14.9], [-2.542, 4.05, 14.982], [-3.275, 1.752, 16.306], [-6.542, -1.17, 16.424], [-4.153, 5.843, 16.418], [-7.256, 3.046, 16.36], [-4.937, -3.005, 17.771], [-1.685, -0.092, 17.598], [-5.666, 1.236, 17.566], [-2.514, 3.949, 17.801], [-4.086, -0.64, 19.005], [-0.929, 2.124, 19.206], [-4.924, 3.48, 19.189], [-1.699, 6.306, 19.022], [-4.892, -2.992, 20.598], [-1.752, -0.236, 20.51], [-5.704, 1.176, 20.484], [-2.511, 3.955, 20.609], [-4.135, 5.723, 22.0], [-7.358, 2.968, 22.065], [-3.315, 1.602, 21.921], [-6.489, -1.09, 21.979], [-4.974, -3.029, 23.4], [-1.847, -0.312, 23.393], [-5.674, 1.194, 23.36], [-2.479, 3.835, 23.395]]}}], "notes_on_the_results": {"notes": ["the search could add or remove atoms at the chemical potentials given, as if from a reservoir, and the interface energy includes what that gained; had the two crystals been their only source, with pure elements left over, the same cells would give 1.58 J/m², or less if those elements reacted in turn"]}, "run_times": ["structure search with the learned potential PET-MAD (172 atoms): 552 s on 16 vCPUs (Intel Xeon).", "r²SCAN relaxation in our DFT code (172 atoms): 251 s on 16 vCPUs (Intel Xeon).", "r²SCAN single point in our DFT code (172 atoms): 1,710 s on 16 vCPUs (Intel Xeon)."]}